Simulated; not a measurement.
{"series": "The ions of RuF2X, in the gas", "what_changes": "the ligand X", "about": "These values are gathered from the members' own records, and the series may have further members that aren't given here. A pair of members is compared in the methods that have both. The methods disagree on it if two put it in opposite orders, each by more than any stated margin, and it's otherwise too close to tell if one is within that margin. Signs are counted likewise. A percentage is null where the mean size is within the margin. Agreement between methods doesn't show that they're right.", "quantities": [{"quantity": "the vertical ionisation energy, in eV", "methods_and_checks": ["Single points in PySCF, in a triple-zeta basis with diffuse functions (quadruple zeta for CCSD(T)), on ωB97X-D3(BJ) structures, with a shared spin–orbit shift and, unless the value is vertical, zero-point energy. A member may never have been made. The check that follows covers only the members that are marked as within it. On 24 measured vertical ionisation energies of transition metals' compounds (d⁰ and d¹⁰ halides and oxides, metallocenes and two carbonyls), ωB97M-V is off by a mean of 0.22 eV (2.3%), which passes the limit of 5% that was set beforehand, as do its trends."], "members": [{"member": "RuHF2 (X = H)", "ωB97M-V": 10.87, "PBE0-D3(BJ)": 10.67, "r²SCAN-D4": 10.42, "B2GP-PLYP-D3(BJ)": 10.73, "CCSD(T)": 10.71}, {"member": "RuMeF2 (X = Me)", "ωB97M-V": 9.88, "PBE0-D3(BJ)": 9.68, "r²SCAN-D4": 9.39, "B2GP-PLYP-D3(BJ)": 9.77, "CCSD(T)": 9.75}, {"member": "RuF3 (X = F)", "ωB97M-V": 11.12, "PBE0-D3(BJ)": 10.87, "r²SCAN-D4": 10.43, "B2GP-PLYP-D3(BJ)": 10.84, "CCSD(T)": 10.9}, {"member": "RuF2Cl (X = Cl)", "ωB97M-V": 10.58, "PBE0-D3(BJ)": 10.32, "r²SCAN-D4": 9.94, "B2GP-PLYP-D3(BJ)": 10.51, "CCSD(T)": 10.35}, {"member": "RuF2(NH2) (X = NH2, amido)", "note": "The methods disagree on the spin of RuF2(NH2): the quartet is lower in PBE0-D3(BJ) and r²SCAN-D4, by up to 0.06 eV. The relaxed RuF2(NH2) is taken as the doublet in every method. In the reference determinant of CCSD(T), RuF2(NH2)⁺ at the neutral's structure is a mixture of spins (⟨S²⟩ is 2.17, against 2.00 for a pure triplet), which makes CCSD(T) and B2GP-PLYP-D3(BJ) less sure.", "ωB97M-V": 9.21, "PBE0-D3(BJ)": 8.98, "r²SCAN-D4": 8.67, "B2GP-PLYP-D3(BJ)": 9.34, "CCSD(T)": 9.04}, {"member": "RuF2(OH) (X = OH, hydroxo)", "note": "In the reference determinant of CCSD(T), RuF2(OH)⁺ at the neutral's structure is a mixture of spins (⟨S²⟩ is 2.58, against 2.00 for a pure triplet), which makes CCSD(T) and B2GP-PLYP-D3(BJ) less sure.", "ωB97M-V": 10.41, "PBE0-D3(BJ)": 10.27, "r²SCAN-D4": 9.88, "B2GP-PLYP-D3(BJ)": 10.99, "CCSD(T)": 10.42}], "agreement": {"margin": 0.05, "all methods": {"on_each_member's_sign": {"agree": 6, "disagree": 0}, "on_each_pair's_order": {"agree": 11, "disagree": 3, "too_close_to_tell": 1}}, "PBE0-D3(BJ) against ωB97M-V": {"on_each_member's_sign": {"agree": 6, "disagree": 0}, "on_each_pair's_order": {"agree": 14, "disagree": 0, "too_close_to_tell": 1}, "mean_difference": -0.213, "mean_absolute_difference_as_percent_of_the_mean_size": 2.1, "mean_absolute_difference_in_changes_between_members_as_percent_of_their_mean_size": 6.1}, "r²SCAN-D4 against ωB97M-V": {"on_each_member's_sign": {"agree": 6, "disagree": 0}, "on_each_pair's_order": {"agree": 14, "disagree": 0, "too_close_to_tell": 1}, "mean_difference": -0.557, "mean_absolute_difference_as_percent_of_the_mean_size": 5.4, "mean_absolute_difference_in_changes_between_members_as_percent_of_their_mean_size": 13.1}, "B2GP-PLYP-D3(BJ) against ωB97M-V": {"on_each_member's_sign": {"agree": 6, "disagree": 0}, "on_each_pair's_order": {"agree": 12, "disagree": 3}, "mean_difference": 0.0183, "mean_absolute_difference_as_percent_of_the_mean_size": 2.1, "mean_absolute_difference_in_changes_between_members_as_percent_of_their_mean_size": 40.6}, "CCSD(T) against ωB97M-V": {"on_each_member's_sign": {"agree": 6, "disagree": 0}, "on_each_pair's_order": {"agree": 14, "disagree": 1}, "mean_difference": -0.15, "mean_absolute_difference_as_percent_of_the_mean_size": 1.5, "mean_absolute_difference_in_changes_between_members_as_percent_of_their_mean_size": 11.7}}}, {"quantity": "the adiabatic ionisation energy, in eV", "methods_and_checks": ["Single points in PySCF, in a triple-zeta basis with diffuse functions (quadruple zeta for CCSD(T)), on ωB97X-D3(BJ) structures, with a shared spin–orbit shift and, unless the value is vertical, zero-point energy. A member may never have been made. Each ion has the lowest form that any start reached. Other isomers weren't searched for, and may lie lower. The check that follows covers only the members that are marked as within it. On 23 measured adiabatic ionisation energies of transition metals' compounds (small oxides, carbonyls, Cp compounds and three monofluorides), ωB97M-V is off by a mean of 0.22 eV (2.9%), which passes the limit of 5% that was set beforehand, as do its trends."], "members": [{"member": "RuHF2 (X = H)", "ωB97M-V": 10.57, "PBE0-D3(BJ)": 10.54, "r²SCAN-D4": 10.33, "B2GP-PLYP-D3(BJ)": 10.57, "CCSD(T)": 10.65}, {"member": "RuMeF2 (X = Me)", "note": "The triplet of RuMeF2⁺ lies too close to its quintet to be sure of its spin.", "ωB97M-V": 9.76, "PBE0-D3(BJ)": 9.55, "r²SCAN-D4": 9.29, "B2GP-PLYP-D3(BJ)": 9.64, "CCSD(T)": 9.64}, {"member": "RuF3 (X = F)", "note": "The methods disagree on the spin of RuF3⁺: the quintet is lower in PBE0-D3(BJ) and r²SCAN-D4, by up to 0.10 eV. The relaxed RuF3⁺ is taken as the triplet in every method.", "ωB97M-V": 10.71, "PBE0-D3(BJ)": 10.6, "r²SCAN-D4": 10.34, "B2GP-PLYP-D3(BJ)": 10.59, "CCSD(T)": 10.69}, {"member": "RuF2Cl (X = Cl)", "note": "The triplet of RuF2Cl⁺ lies too close to its quintet to be sure of its spin.", "ωB97M-V": 10.46, "PBE0-D3(BJ)": 10.2, "r²SCAN-D4": 9.88, "B2GP-PLYP-D3(BJ)": 10.16, "CCSD(T)": 10.27}, {"member": "RuF2(NH2) (X = NH2, amido)", "note": "The methods disagree on the spin of RuF2(NH2): the quartet is lower in PBE0-D3(BJ) and r²SCAN-D4, by up to 0.06 eV. The relaxed RuF2(NH2) is taken as the doublet in every method. In the reference determinant of CCSD(T), RuF2(NH2)⁺ is a mixture of spins (⟨S²⟩ is 2.16, against 2.00 for a pure triplet), which makes CCSD(T) and B2GP-PLYP-D3(BJ) less sure.", "ωB97M-V": 8.95, "PBE0-D3(BJ)": 8.71, "r²SCAN-D4": 8.45, "B2GP-PLYP-D3(BJ)": 9.09, "CCSD(T)": 8.81}, {"member": "RuF2(OH) (X = OH, hydroxo)", "ωB97M-V": 9.8, "PBE0-D3(BJ)": 9.68, "r²SCAN-D4": 9.43, "B2GP-PLYP-D3(BJ)": 9.64, "CCSD(T)": 9.75}], "agreement": {"margin": 0.05, "all methods": {"on_each_member's_sign": {"agree": 6, "disagree": 0}, "on_each_pair's_order": {"agree": 13, "disagree": 0, "too_close_to_tell": 2}}, "PBE0-D3(BJ) against ωB97M-V": {"on_each_member's_sign": {"agree": 6, "disagree": 0}, "on_each_pair's_order": {"agree": 14, "disagree": 0, "too_close_to_tell": 1}, "mean_difference": -0.162, "mean_absolute_difference_as_percent_of_the_mean_size": 1.6, "mean_absolute_difference_in_changes_between_members_as_percent_of_their_mean_size": 13.7}, "r²SCAN-D4 against ωB97M-V": {"on_each_member's_sign": {"agree": 6, "disagree": 0}, "on_each_pair's_order": {"agree": 13, "disagree": 0, "too_close_to_tell": 2}, "mean_difference": -0.422, "mean_absolute_difference_as_percent_of_the_mean_size": 4.2, "mean_absolute_difference_in_changes_between_members_as_percent_of_their_mean_size": 18.4}, "B2GP-PLYP-D3(BJ) against ωB97M-V": {"on_each_member's_sign": {"agree": 6, "disagree": 0}, "on_each_pair's_order": {"agree": 13, "disagree": 0, "too_close_to_tell": 2}, "mean_difference": -0.0933, "mean_absolute_difference_as_percent_of_the_mean_size": 1.4, "mean_absolute_difference_in_changes_between_members_as_percent_of_their_mean_size": 22.5}, "CCSD(T) against ωB97M-V": {"on_each_member's_sign": {"agree": 6, "disagree": 0}, "on_each_pair's_order": {"agree": 13, "disagree": 0, "too_close_to_tell": 2}, "mean_difference": -0.0733, "mean_absolute_difference_as_percent_of_the_mean_size": 1.0, "mean_absolute_difference_in_changes_between_members_as_percent_of_their_mean_size": 15.0}}}, {"quantity": "the adiabatic electron affinity, in eV", "methods_and_checks": ["Single points in PySCF, in a triple-zeta basis with diffuse functions (quadruple zeta for CCSD(T)), on ωB97X-D3(BJ) structures, with a shared spin–orbit shift and, unless the value is vertical, zero-point energy. A member may never have been made. Each ion has the lowest form that any start reached. Other isomers weren't searched for, and may lie lower. The check that follows covers only the members that are marked as within it. On 36 measured adiabatic electron affinities of transition metals' compounds (mostly oxides and carbonyls, with only two halides), ωB97M-V is off by a mean of 0.20 eV (9.8%), which passes the limit of 12% that was set beforehand, as do its trends."], "members": [{"member": "RuHF2 (X = H)", "ωB97M-V": 2.02, "PBE0-D3(BJ)": 1.85, "r²SCAN-D4": 1.82, "B2GP-PLYP-D3(BJ)": 1.95, "CCSD(T)": 2.0}, {"member": "RuMeF2 (X = Me)", "ωB97M-V": 1.94, "PBE0-D3(BJ)": 1.75, "r²SCAN-D4": 1.74, "B2GP-PLYP-D3(BJ)": 1.88, "CCSD(T)": 1.91}, {"member": "RuF3 (X = F)", "ωB97M-V": 2.99, "PBE0-D3(BJ)": 2.79, "r²SCAN-D4": 2.67, "B2GP-PLYP-D3(BJ)": 3.02, "CCSD(T)": 3.11}, {"member": "RuF2Cl (X = Cl)", "ωB97M-V": 3.19, "PBE0-D3(BJ)": 2.95, "r²SCAN-D4": 2.83, "B2GP-PLYP-D3(BJ)": 3.15, "CCSD(T)": 3.26}, {"member": "RuF2(NH2) (X = NH2, amido)", "note": "The methods disagree on the spin of RuF2(NH2): the quartet is lower in PBE0-D3(BJ) and r²SCAN-D4, by up to 0.06 eV. The relaxed RuF2(NH2) is taken as the doublet in every method.", "ωB97M-V": 2.01, "PBE0-D3(BJ)": 1.93, "r²SCAN-D4": 1.95, "B2GP-PLYP-D3(BJ)": 2.0, "CCSD(T)": 2.09}, {"member": "RuF2(OH) (X = OH, hydroxo)", "note": "The triplet of RuF2(OH)⁻ lies too close to its quintet to be sure of its spin.", "ωB97M-V": 2.42, "PBE0-D3(BJ)": 2.23, "r²SCAN-D4": 2.14, "B2GP-PLYP-D3(BJ)": 2.41, "CCSD(T)": 2.52}], "agreement": {"margin": 0.05, "all methods": {"on_each_member's_sign": {"agree": 6, "disagree": 0}, "on_each_pair's_order": {"agree": 14, "disagree": 0, "too_close_to_tell": 1}}, "PBE0-D3(BJ) against ωB97M-V": {"on_each_member's_sign": {"agree": 6, "disagree": 0}, "on_each_pair's_order": {"agree": 14, "disagree": 0, "too_close_to_tell": 1}, "mean_difference": -0.178, "mean_absolute_difference_as_percent_of_the_mean_size": 7.3, "mean_absolute_difference_in_changes_between_members_as_percent_of_their_mean_size": 9.3}, "r²SCAN-D4 against ωB97M-V": {"on_each_member's_sign": {"agree": 6, "disagree": 0}, "on_each_pair's_order": {"agree": 14, "disagree": 0, "too_close_to_tell": 1}, "mean_difference": -0.237, "mean_absolute_difference_as_percent_of_the_mean_size": 9.7, "mean_absolute_difference_in_changes_between_members_as_percent_of_their_mean_size": 20.2}, "B2GP-PLYP-D3(BJ) against ωB97M-V": {"on_each_member's_sign": {"agree": 6, "disagree": 0}, "on_each_pair's_order": {"agree": 14, "disagree": 0, "too_close_to_tell": 1}, "mean_difference": -0.0267, "mean_absolute_difference_as_percent_of_the_mean_size": 1.5, "mean_absolute_difference_in_changes_between_members_as_percent_of_their_mean_size": 7.1}, "CCSD(T) against ωB97M-V": {"on_each_member's_sign": {"agree": 6, "disagree": 0}, "on_each_pair's_order": {"agree": 14, "disagree": 0, "too_close_to_tell": 1}, "mean_difference": 0.0533, "mean_absolute_difference_as_percent_of_the_mean_size": 2.9, "mean_absolute_difference_in_changes_between_members_as_percent_of_their_mean_size": 11.7}}}, {"quantity": "the peak of the total cross section for ionisation by electrons, in Å²", "methods_and_checks": ["The binary-encounter-Bethe (BEB) model, on PySCF's Hartree–Fock orbitals with its threshold moved to DFT's ionisation energy, or on G₀W₀'s levels from ωB97X-D3(BJ). Both have core potentials beyond Ne. On 1 measured peak cross section of a transition metal's compound, BEB on Hartree–Fock's levels is off by 0.30 Å² (2.0%), but that is too few to judge."], "members": [{"member": "RuHF2 (X = H)", "BEB on Hartree–Fock's levels": 6.55, "BEB on G₀W₀'s levels": 8.13}, {"member": "RuMeF2 (X = Me)", "BEB on Hartree–Fock's levels": 8.97, "BEB on G₀W₀'s levels": 11.1}, {"member": "RuF3 (X = F)", "BEB on Hartree–Fock's levels": 6.84, "BEB on G₀W₀'s levels": 8.69}, {"member": "RuF2Cl (X = Cl)", "BEB on Hartree–Fock's levels": 8.78, "BEB on G₀W₀'s levels": 10.8}, {"member": "RuF2(NH2) (X = NH2, amido)", "note": "The methods disagree on the spin of RuF2(NH2): the quartet is lower in PBE0-D3(BJ) and r²SCAN-D4, by up to 0.06 eV. The relaxed RuF2(NH2) is taken as the doublet in every method.", "BEB on Hartree–Fock's levels": 8.68, "BEB on G₀W₀'s levels": 10.9}, {"member": "RuF2(OH) (X = OH, hydroxo)", "BEB on Hartree–Fock's levels": 7.76, "BEB on G₀W₀'s levels": 9.79}], "agreement": {"BEB on G₀W₀'s levels against BEB on Hartree–Fock's levels": {"on_each_member's_sign": {"agree": 6, "disagree": 0}, "on_each_pair's_order": {"agree": 14, "disagree": 1}, "mean_difference": 1.97, "mean_absolute_difference_as_percent_of_the_mean_size": 24.9, "mean_absolute_difference_in_changes_between_members_as_percent_of_their_mean_size": 21.5}}}, {"quantity": "the mean static electronic polarisability, in Å³", "methods_and_checks": ["ωB97M-V without its VV10 term, in PySCF, with all electrons in x2c-TZVPPall and diffuse functions. The polarisability is the electronic part alone, from the dipole in small static fields. The check that follows covers only the members that are marked as within it. On 16 measured polarisabilities (of hydrides, halides, three metallocenes and OsO4), ωB97M-V is off by a mean of 0.31 Å³ (3.6%), which passes the limit of 6% that was set beforehand, as do its trends."], "members": [{"member": "RuHF2 (X = H)", "ωB97M-V": 5.23}, {"member": "RuMeF2 (X = Me)", "ωB97M-V": 7.38}, {"member": "RuF3 (X = F)", "ωB97M-V": 5.25}, {"member": "RuF2Cl (X = Cl)", "ωB97M-V": 8.29}, {"member": "RuF2(NH2) (X = NH2, amido)", "note": "The methods disagree on the spin of RuF2(NH2): the quartet is lower in PBE0-D3(BJ) and r²SCAN-D4, by up to 0.06 eV. The relaxed RuF2(NH2) is taken as the doublet in every method.", "ωB97M-V": 6.7}, {"member": "RuF2(OH) (X = OH, hydroxo)", "ωB97M-V": 6.03}]}]}